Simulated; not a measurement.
{"formula": "Rb2CuCl4", "space_group": "Cmce", "property": "electric field gradients and quadrupole couplings", "method": {"name": "r²SCAN+U+rVV10 (U = 3 eV on Cu)", "program": "dft", "known_error": "In our tests on 74 crystals, none a known magnet or with a U, 83 quadrupole couplings lay typically 10% from the measured ones, but small ones can be far off, and in four salts with nearly degenerate d orbitals Fe's Mössbauer splittings were mostly 1.6 to 3 times too large."}, "notes": ["The gradients are for atoms at rest. Vzz is the tensor's principal value of largest size. A coupling is the size of eQVzz/h, for the isotope's tabulated quadrupole moment Q (Stone, IAEA, INDC(NDS)-0833, 2021). A site's number counts its element's sites in the structure's order.", "The gradients are those of the magnetic state, whose order, uneven filling of the orbitals or slight distortion can give a site a gradient or an asymmetry that the structure's symmetry forbids. Where it makes a site's atoms differ, the largest is given. An NQR line leaves out the hyperfine field of that order, which would split it.", "The remaining notes are on the crystal's structure and ground state.", "In our tests on five chlorides and bromides, the gap in r²SCAN with a U was up to 1.5 eV too narrow.", "r²SCAN+U+rVV10 can choose the wrong magnetic order, or give one to a crystal that really has none."], "caution": "The crystal's structure or ground state is in some doubt; see the notes after the results.", "values": {"sites": {"Rb": {"Vzz_1e21_V_per_m2": -0.46, "asymmetry": 0.04, "isotope": "87Rb", "quadrupole_coupling_size_MHz": 1.49, "highest_NQR_line_MHz": 0.747}, "Cu": {"Vzz_1e21_V_per_m2": -13.2, "asymmetry": 0.02, "Vzz_axis": "at 90° to its shortest bond (to Cl)", "isotope": "63Cu", "quadrupole_coupling_size_MHz": 70.4, "highest_NQR_line_MHz": 35.2}, "Cl1": {"Vzz_1e21_V_per_m2": 11.7, "asymmetry": 0.16, "isotope": "35Cl", "quadrupole_coupling_size_MHz": 23.1, "highest_NQR_line_MHz": 11.6}, "Cl2": {"Vzz_1e21_V_per_m2": 14.5, "asymmetry": 0.19, "isotope": "35Cl", "quadrupole_coupling_size_MHz": 28.7, "highest_NQR_line_MHz": 14.4}}}, "structure": {"cell": {"a": 15.555, "b": 7.063, "c": 7.063}, "sites": [["Rb", "8d", 0.3606, 0, 0], ["Cu", "4a", 0, 0, 0], ["Cl", "8d", 0.152, 0, 0], ["Cl", "8f", 0, 0.2269, 0.2269]], "relaxed_in": "r²SCAN+U+rVV10 (U = 3 eV on Cu)", "starting_structure": "a measured one from the Crystallography Open Database"}, "ground_state": {"method": "r²SCAN+U+rVV10", "program": "dft", "energy_above_hull_meV_per_atom": 0, "magnetic_order": "ferromagnetic", "kind_of_order_is_decided_in_this_method": false}, "notes_on_the_results": {"notes": ["Among the atoms of Cu, Vzz lies along 2 different directions.", "By Löwdin's projections, Cu's d orbitals hold 9.42 electrons, and dxy + dx²−y² − (dxz + dyz)/2 − dz² is −0.51, with z along the axis of Vzz. These counts move charge from anions to cations, so they compare only between sites with like neighbours, and to about 0.03 electron. A positive imbalance makes Vzz more positive, but uneven p orbitals, which aren't counted, often outweigh it.", "The remaining notes are on the crystal's structure and ground state.", "The magnetic order is undecided, since the lowest states are too close to rank with confidence.", "The electrons with a U may settle in several states, and this is the lowest that a search found in this cell."]}, "run_times": {"this_property": ["r²SCAN+U+rVV10 single point with electric field gradients (14 atoms, 120 k-points, spin-polarised): 28 s on 16 vCPUs (AMD EPYC).", "r²SCAN+U+rVV10 single point (14 atoms, 120 k-points, spin-polarised): 31 s on 16 vCPUs (AMD EPYC).", "Together these used 16 vCPU-minutes."]}}